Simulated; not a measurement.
{"formula": "Cr2N", "space_group": "I4_1/amd", "property": "electric field gradients and quadrupole couplings", "method": {"name": "r²SCAN", "program": "dft", "known_error": "In our tests on 74 crystals, none a known magnet or with a U, 83 quadrupole couplings lay typically 10% from the measured ones, but small ones can be far off, and in four salts with nearly degenerate d orbitals Fe's Mössbauer splittings were mostly 1.6 to 3 times too large."}, "notes": ["The gradients are for atoms at rest. Vzz is the tensor's principal value of largest size. A coupling is the size of eQVzz/h, for the isotope's tabulated quadrupole moment Q (Stone, IAEA, INDC(NDS)-0833, 2021).", "The gradients are those of the magnetic state, whose order, uneven filling of the orbitals or slight distortion can give a site a gradient or an asymmetry that the structure's symmetry forbids. Where it makes a site's atoms differ, the largest is given. An NQR line leaves out the hyperfine field of that order, which would split it.", "The remaining notes are on the crystal's structure and ground state.", "A non-collinear magnetic order, of which none was calculated, may be lower.", "r²SCAN can give a metal moments that are too large, or that the real one lacks, and can choose the wrong order.", "r²SCAN puts the magnetic metals Cr, Fe and Co too low in energy beside many of their compounds, so this crystal's energy above the hull may be too high."], "caution": "Some of these results are doubtful; see the notes after them.", "structure": {"origin_choice": 2, "cell": {"a": 4.036, "c": 8.354}, "sites": [["Cr", "8e", 0, 0.25, 0.1113], ["N", "4a", 0, 0.75, 0.125]], "relaxed_in": "r²SCAN", "starting_structure": "a calculated one from the Alexandria database"}, "values": {"sites": {"Cr": {"Vzz_1e21_V_per_m2": -5.44, "asymmetry": 0.04, "isotope": "53Cr", "quadrupole_coupling_size_MHz": 19.7, "highest_NQR_line_MHz": 9.87}, "N": {"Vzz_1e21_V_per_m2": 1.02, "asymmetry": 0.0, "Vzz_axis": "along c (towards a neighbouring Cr)", "isotope": "14N", "quadrupole_coupling_size_MHz": 0.502, "highest_NQR_line_MHz": 0.377}}}, "ground_state": {"method": "r²SCAN", "program": "dft", "energy_above_hull_meV_per_atom": 153, "magnetic_order": "antiferromagnetic"}, "notes_on_the_results": {"notes": ["By Löwdin's projections, N's p orbital along the axis of Vzz holds 1.41 electrons, and the two across it 1.46 each on average. These counts move charge from anions to cations, so they compare only between sites with like neighbours, and to about 0.03 electron. In our tests an imbalance of under 0.2 electron followed the gradient poorly.", "At Cr, a coarser mesh of k-points may change the gradient by up to a quarter, or by 0.04 × 10²¹ V/m² where it is small.", "The remaining notes are on the crystal's structure and ground state.", "Another structure of this formula, one built by analogy with a form of Mn₂N, in space group Pbcn, lies 26 meV per atom below the crystal.", "Another structure of this formula, a measured one (COD 4311894) in space group P-31m, lies 15 meV per atom below the crystal."]}, "run_times": {"this_property": ["r²SCAN single point with electric field gradients, 2 runs (6 atoms, spin-polarised): 26 s (3,200 k-points) and 38 s (6,400 k-points) on 16 vCPUs (AMD EPYC).", "r²SCAN single point (6 atoms, 12×12×12 k-mesh, spin-polarised): 71 s on 4 vCPUs (Intel Xeon).", "Together these used 22 vCPU-minutes."]}}